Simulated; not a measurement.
{"formula": "RbFe2S3", "space_group": "Cmcm", "property": "magnetocrystalline anisotropy and orbital moments", "method": {"name": "r²SCAN with spin–orbit coupling, by second variation with a local stand-in for r²SCAN's exchange–correlation kernel in the spins' response", "program": "dft", "known_error": "On insulators with first-row d³ or high-spin d⁵ ions in our tests, it missed the measured anisotropy by up to 0.35 meV per magnetic atom."}, "notes": ["Orbital moments are means over a site's atoms, within atomic spheres, in second variation, and positive where parallel to the atom's spin.", "The finest k-mesh has 144 points, with 307 empty bands and a smearing of 0.05 eV.", "The anisotropy is for 0 K, and includes the dipolar energy. We haven't tested the orbital moments against measurements.", "The remaining notes are on the crystal's structure and ground state.", "r²SCAN can choose the wrong magnetic order, or give one to a crystal that really has none."], "caution": "The crystal's structure or ground state is in some doubt; see the notes after the results.", "structure": {"cell": {"a": 9.218, "b": 11.472, "c": 5.496}, "sites": [["Rb", "4c", 0, 0.1707, 0.25], ["Fe", "8e", 0.3553, 0, 0], ["S", "4c", 0, 0.6134, 0.25], ["S", "8g", 0.2257, 0.8911, 0.25]], "relaxed_in": "r²SCAN", "starting_structure": "a measured one from the Crystallography Open Database"}, "values": {"anisotropy_constant_MJ_per_m3": 0.098, "anisotropy_energy_meV_per_magnetic_atom": 0.044, "easy_axis": "[0.02 1 0]", "hard_axis": "[1 −0.01 0]", "direction_is_clear_of_the_known_error": false, "orbital_moments_μB": {"spins along [0.02 1 0]": {"Fe": 0.032}, "spins along c": {"Fe": 0.038}}}, "ground_state": {"method": "r²SCAN", "program": "dft", "energy_above_hull_meV_per_atom": 0, "magnetic_order": "antiferromagnetic"}, "notes_on_the_results": {"notes": ["In the calculated order, spins are parallel out to 2.67 Å, and opposed in all of the Fe–Fe pairs at 2.75 Å and in all at 3.83 Å. The real crystal's pattern can be another.", "Spin–orbit coupling is added to the collinear state by second variation. In r²SCAN the spin moments within atomic spheres are Fe ±3.09 μB. Without spin–orbit coupling, and on a rough k-mesh, the gap is about 1.4 eV.", "The easiest direction comes out as [0.02 1 0]. Spins along c cost 0.044 meV per magnetic atom more, and along [1 −0.01 0], the hardest, 0.053. The barrier between the first two is K = 0.098 MJ/m³. K is less than semilocal functionals usually miss by in an insulator, so which direction is easier isn't settled. The order has less symmetry than the crystal, and this is for the domain whose spins are reversed by the shortest step along [1 −1 0] and kept by that along [110].", "In meV per magnetic atom, the energy along c less that along [0.02 1 0] is made of −0.052 from spin–orbit coupling in second variation and +0.096 from the dipolar fields of every atom's moment, an anion's too (without a sample's shape). Half the change in each element's spin–orbit energy is Rb +0.000, Fe −0.062, S +0.012. That splits what two elements cause together equally between them, and would add up to the first part if second order were exact.", "The remaining notes are on the crystal's structure and ground state.", "Without a U, the gap in r²SCAN of a compound with moments on an open d shell can be several times too narrow."]}, "run_times": {"this_property": ["r²SCAN single point with force-theorem magnetic anisotropy, 2 runs (24 atoms, 18 k-points, spin-polarised): 67 s and 4.0 min (144-point k-mesh for the non-self-consistent bands) on 16 vCPUs (AMD EPYC).", "pymatgen, Ewald sums of magnetic dipoles: 1 s on 4 vCPUs (AMD EPYC).", "Together these used 83 vCPU-minutes."]}}